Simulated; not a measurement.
{"formula": "Zn2SnGeN4", "space_group": "I-4", "property": "pair of antisites", "of": {"defect": "Ge and Sn on each other's sites", "charge": 0}, "method": {"name": "r²SCAN supercell, relaxed in a fixed cell", "program": "dft", "known_error": "It wasn't checked against measurement; in our tests larger cells changed it by up to 0.52 eV, and may change it by more where the two atoms aren't neighbours or leave their sites."}, "notes": ["Two nearby atoms of unlike elements, from among Ge, Sn and Zn, were exchanged in a supercell of 80 atoms that repeats every 10.3 Å, and all atoms were relaxed in the fixed cell.", "Only the neutral defect was calculated, though in a crystal with a gap a charged one may cost less.", "An element's sites are numbered in the order in which the structure lists them.", "The values leave out spin–orbit coupling.", "The remaining notes are on the crystal's structure and ground state.", "The gap in r²SCAN is typically 20 to 30% too narrow, by our tests."], "structure": {"cell": {"a": 4.647, "c": 9.166}, "sites": [["Zn", "2a", 0, 0, 0], ["Zn", "2c", 0, 0.5, 0.25], ["Sn", "2b", 0, 0, 0.5], ["Ge", "2d", 0, 0.5, 0.75], ["N", "8g", 0.2306, 0.2647, 0.8673]], "relaxed_in": "r²SCAN", "starting_structure": "a calculated one from the Open Quantum Materials Database"}, "values": {"energy_to_exchange_two_nearby_atoms_eV": 0.17}, "ground_state": {"method": "r²SCAN", "program": "dft", "energy_above_hull_meV_per_atom": 15, "magnetic_order": "none"}, "notes_on_the_results": {"notes": ["The cheapest pair is Ge–Sn (3.26 Å), whose exchange takes 0.17 eV.", "The mean distance to the atoms that were nearest to each site goes from 1.87 to 2.05 Å with Sn on Ge's site (4 N) and from 2.06 to 1.88 Å with Ge on Sn's site (4 N).", "The crystal's gap in r²SCAN is 1.16 eV, and the swap leaves no level deep in it, and no free electrons or holes.", "A learned potential (PET-OMat) gave DFT its first guesses, and found no other low minimum by pushing the atoms around this pair, leaving aside any in which it goes back. Also relaxed: Sn–Zn1 (3.29 Å), 1.09 eV higher; Sn–Zn2 (3.26 Å), 1.14 eV higher. Further pairs were relaxed only with that potential, which puts Ge–Zn1 (3.26 Å) and Ge–Zn2 (3.29 Å) higher, though it can misrank them."]}, "run_times": {"this_property": ["The learned potential PET-OMat, relaxations of a supercell with an antisite pair (80 atoms, 5 defect positions): 48 s on 16 vCPUs (AMD EPYC).", "r²SCAN relaxation in a fixed cell, 4 runs (80 atoms, 8 k-points): from 27 s to 58 s (both of those: 4 steps) on 16 vCPUs (Intel Xeon), summing to 2.9 min.", "r²SCAN single point, 7 runs (80 atoms): from 50 s (8 k-points, spin-polarised) to 79 s (3×3×3 k-mesh) on 16 vCPUs (Intel Xeon), summing to 7.1 min.", "r²SCAN single point, 2 runs (8 atoms): 12 s (80 k-points) and 28 s (270 k-points) on 4 vCPUs (Intel Xeon).", "Together these used 2.9 vCPU-hours.", "Its runs, timed or not, include those on the perfect crystal."]}}